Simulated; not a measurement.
{"series": "Ions by the loss of X from Al(OMe)X2, in the gas", "what_changes": "the ligand X", "about": "These values are gathered from the members' own records, and the series may have further members that aren't given here. A pair of members is compared in the methods that have both. The methods disagree on it if two put it in opposite orders, each by more than any stated margin, and it's otherwise too close to tell if one is within that margin. Signs are counted likewise. A percentage is null where the mean size is within the margin. Agreement between methods doesn't show that they're right.", "quantities": [{"quantity": "the threshold at 0 K of dissociative attachment, with the electron on what is lost, in eV", "methods_and_checks": ["A threshold is the least energy that an electron has to bring for the parts at rest, with no barrier or resonance calculated, and a negative one means that the step gives out energy. Single points in PySCF, in a triple-zeta basis with diffuse functions (quadruple zeta for CCSD(T)), on ωB97X-D3(BJ) structures, with a shared spin–orbit shift and, unless the value is vertical, zero-point energy. A member may never have been made. Each ion has the lowest form that any start reached. Other isomers weren't searched for, and may lie lower. Thresholds of attachment aren't checked against measurements."], "members": [{"member": "e⁻ + AlH2(OMe) → AlH(OMe) + H⁻ (X = H)", "ωB97M-V": 2.88, "PBE0-D3(BJ)": 2.78, "r²SCAN-D4": 2.72, "B2GP-PLYP-D3(BJ)": 3.0, "CCSD(T)": 2.88}, {"member": "e⁻ + AlMe2(OMe) → AlMe(OMe) + CH3⁻ (X = Me)", "ωB97M-V": 3.57, "PBE0-D3(BJ)": 3.44, "r²SCAN-D4": 3.37, "B2GP-PLYP-D3(BJ)": 3.48, "CCSD(T)": 3.47}, {"member": "e⁻ + AlCl2(OMe) → AlCl(OMe) + Cl⁻ (X = Cl)", "ωB97M-V": 1.52, "PBE0-D3(BJ)": 1.37, "r²SCAN-D4": 1.37, "B2GP-PLYP-D3(BJ)": 1.46, "CCSD(T)": 1.51}], "agreement": {"margin": 0.05, "all methods": {"on_each_member's_sign": {"agree": 3, "disagree": 0}, "on_each_pair's_order": {"agree": 3, "disagree": 0}}, "PBE0-D3(BJ) against ωB97M-V": {"on_each_member's_sign": {"agree": 3, "disagree": 0}, "on_each_pair's_order": {"agree": 3, "disagree": 0}, "mean_difference": -0.127, "mean_absolute_difference_as_percent_of_the_mean_size": 4.8, "mean_absolute_difference_in_changes_between_members_as_percent_of_their_mean_size": 2.4}, "r²SCAN-D4 against ωB97M-V": {"on_each_member's_sign": {"agree": 3, "disagree": 0}, "on_each_pair's_order": {"agree": 3, "disagree": 0}, "mean_difference": -0.17, "mean_absolute_difference_as_percent_of_the_mean_size": 6.4, "mean_absolute_difference_in_changes_between_members_as_percent_of_their_mean_size": 2.4}, "B2GP-PLYP-D3(BJ) against ωB97M-V": {"on_each_member's_sign": {"agree": 3, "disagree": 0}, "on_each_pair's_order": {"agree": 3, "disagree": 0}, "mean_difference": -0.01, "mean_absolute_difference_as_percent_of_the_mean_size": 3.4, "mean_absolute_difference_in_changes_between_members_as_percent_of_their_mean_size": 10.2}, "CCSD(T) against ωB97M-V": {"on_each_member's_sign": {"agree": 3, "disagree": 0}, "on_each_pair's_order": {"agree": 3, "disagree": 0}, "mean_difference": -0.0367, "mean_absolute_difference_as_percent_of_the_mean_size": 1.4, "mean_absolute_difference_in_changes_between_members_as_percent_of_their_mean_size": 4.9}}}, {"quantity": "the threshold at 0 K of dissociative ionisation, in eV", "methods_and_checks": ["A threshold is the least energy that an electron has to bring for the parts at rest, with no barrier or resonance calculated, and a negative one means that the step gives out energy. Single points in PySCF, in a triple-zeta basis with diffuse functions (quadruple zeta for CCSD(T)), on ωB97X-D3(BJ) structures, with a shared spin–orbit shift and, unless the value is vertical, zero-point energy. A member may never have been made. Each ion has the lowest form that any start reached. Other isomers weren't searched for, and may lie lower. The check that follows covers only the members that are marked as within it. On 16 measured thresholds of dissociative ionisation (of halomethanes, three hydrides and three carbonyls), ωB97M-V is off by a mean of 0.25 eV (2.1%), which passes the limit of 3% that was set beforehand, as do its trends."], "members": [{"member": "e⁻ + AlH2(OMe) → AlH(OMe)⁺ + H + 2 e⁻ (X = H)", "ωB97M-V": 10.35, "PBE0-D3(BJ)": 10.32, "r²SCAN-D4": 10.4, "B2GP-PLYP-D3(BJ)": 10.28, "CCSD(T)": 10.4}, {"member": "e⁻ + AlMe2(OMe) → AlMe(OMe)⁺ + CH3 + 2 e⁻ (X = Me)", "ωB97M-V": 9.87, "PBE0-D3(BJ)": 9.85, "r²SCAN-D4": 9.77, "B2GP-PLYP-D3(BJ)": 9.76, "CCSD(T)": 9.91}, {"member": "e⁻ + AlCl2(OMe) → AlCl(OMe)⁺ + Cl + 2 e⁻ (X = Cl)", "ωB97M-V": 12.32, "PBE0-D3(BJ)": 12.33, "r²SCAN-D4": 12.4, "B2GP-PLYP-D3(BJ)": 12.24, "CCSD(T)": 12.34}], "agreement": {"margin": 0.05, "all methods": {"on_each_member's_sign": {"agree": 3, "disagree": 0}, "on_each_pair's_order": {"agree": 3, "disagree": 0}}, "PBE0-D3(BJ) against ωB97M-V": {"on_each_member's_sign": {"agree": 3, "disagree": 0}, "on_each_pair's_order": {"agree": 3, "disagree": 0}, "mean_difference": -0.0133, "mean_absolute_difference_as_percent_of_the_mean_size": 0.2, "mean_absolute_difference_in_changes_between_members_as_percent_of_their_mean_size": 1.6}, "r²SCAN-D4 against ωB97M-V": {"on_each_member's_sign": {"agree": 3, "disagree": 0}, "on_each_pair's_order": {"agree": 3, "disagree": 0}, "mean_difference": 0.01, "mean_absolute_difference_as_percent_of_the_mean_size": 0.7, "mean_absolute_difference_in_changes_between_members_as_percent_of_their_mean_size": 7.3}, "B2GP-PLYP-D3(BJ) against ωB97M-V": {"on_each_member's_sign": {"agree": 3, "disagree": 0}, "on_each_pair's_order": {"agree": 3, "disagree": 0}, "mean_difference": -0.0867, "mean_absolute_difference_as_percent_of_the_mean_size": 0.8, "mean_absolute_difference_in_changes_between_members_as_percent_of_their_mean_size": 1.6}, "CCSD(T) against ωB97M-V": {"on_each_member's_sign": {"agree": 3, "disagree": 0}, "on_each_pair's_order": {"agree": 3, "disagree": 0}, "mean_difference": 0.0367, "mean_absolute_difference_as_percent_of_the_mean_size": 0.3, "mean_absolute_difference_in_changes_between_members_as_percent_of_their_mean_size": 1.2}}}, {"quantity": "the threshold at 0 K of dissociative attachment, with the electron on what remains, in eV", "methods_and_checks": ["A threshold is the least energy that an electron has to bring for the parts at rest, with no barrier or resonance calculated, and a negative one means that the step gives out energy. Single points in PySCF, in a triple-zeta basis with diffuse functions (quadruple zeta for CCSD(T)), on ωB97X-D3(BJ) structures, with a shared spin–orbit shift and, unless the value is vertical, zero-point energy. A member may never have been made. Each ion has the lowest form that any start reached. Other isomers weren't searched for, and may lie lower. Thresholds of attachment aren't checked against measurements."], "members": [{"member": "e⁻ + AlH2(OMe) → AlH(OMe)⁻ + H (X = H)", "ωB97M-V": 2.44, "PBE0-D3(BJ)": 2.3, "r²SCAN-D4": 2.42, "B2GP-PLYP-D3(BJ)": 2.49, "CCSD(T)": 2.42}, {"member": "e⁻ + AlMe2(OMe) → AlMe(OMe)⁻ + CH3 (X = Me)", "ωB97M-V": 2.47, "PBE0-D3(BJ)": 2.37, "r²SCAN-D4": 2.3, "B2GP-PLYP-D3(BJ)": 2.43, "CCSD(T)": 2.36}, {"member": "e⁻ + AlCl2(OMe) → AlCl(OMe)⁻ + Cl (X = Cl)", "ωB97M-V": 3.05, "PBE0-D3(BJ)": 3.03, "r²SCAN-D4": 3.2, "B2GP-PLYP-D3(BJ)": 3.12, "CCSD(T)": 3.07}], "agreement": {"margin": 0.05, "all methods": {"on_each_member's_sign": {"agree": 3, "disagree": 0}, "on_each_pair's_order": {"agree": 2, "disagree": 1}}, "PBE0-D3(BJ) against ωB97M-V": {"on_each_member's_sign": {"agree": 3, "disagree": 0}, "on_each_pair's_order": {"agree": 2, "disagree": 0, "too_close_to_tell": 1}, "mean_difference": -0.0867, "mean_absolute_difference_as_percent_of_the_mean_size": 3.3, "mean_absolute_difference_in_changes_between_members_as_percent_of_their_mean_size": 19.7}, "r²SCAN-D4 against ωB97M-V": {"on_each_member's_sign": {"agree": 3, "disagree": 0}, "on_each_pair's_order": {"agree": 2, "disagree": 0, "too_close_to_tell": 1}, "mean_difference": -0.0133, "mean_absolute_difference_as_percent_of_the_mean_size": 4.3, "mean_absolute_difference_in_changes_between_members_as_percent_of_their_mean_size": 52.5}, "B2GP-PLYP-D3(BJ) against ωB97M-V": {"on_each_member's_sign": {"agree": 3, "disagree": 0}, "on_each_pair's_order": {"agree": 2, "disagree": 0, "too_close_to_tell": 1}, "mean_difference": 0.0267, "mean_absolute_difference_as_percent_of_the_mean_size": 2.0, "mean_absolute_difference_in_changes_between_members_as_percent_of_their_mean_size": 18.0}, "CCSD(T) against ωB97M-V": {"on_each_member's_sign": {"agree": 3, "disagree": 0}, "on_each_pair's_order": {"agree": 2, "disagree": 0, "too_close_to_tell": 1}, "mean_difference": -0.0367, "mean_absolute_difference_as_percent_of_the_mean_size": 1.9, "mean_absolute_difference_in_changes_between_members_as_percent_of_their_mean_size": 21.3}}}]}